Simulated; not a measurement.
{"formula": "Sc2Se3", "space_group": "C2/m", "property": "refractive index and optical absorption", "method": {"name": "r²SCAN by independent particles, moved to HSE06's gap, without excitons, local fields, phonons or spin–orbit coupling", "program": "dft", "known_error": "In our tests on 54 crystals with direct gaps over 1.2 eV, it missed the refractive index measured below the gap by 3% on average, while Abbe numbers were about a quarter too high, and absorption near the edge was often only half the measured."}, "notes": ["The onsets share the error of HSE06's gap. In our tests on 150 semiconductors to which it gave 1 to 4 eV, HSE06 missed the measured gap by 0.3 eV on average, and was up to about 1 eV too narrow in ionic ones.", "Coordinates of k are in the reciprocal axes of the conventional cell."], "caution": "Some of these results are doubtful; see the notes after them.", "values": {"refractive_index_at_long_wavelengths": 2.83, "electronic_permittivity": 8.0, "refractive_index_at_589_nm": 3.3, "refractive_index_at_589_nm_by_polarisation": {"at 8° from c": 3.25, "along b": 3.29, "nearly perpendicular to the bc plane": 3.34}, "birefringence_at_long_wavelengths": 0.05, "birefringence_at_589_nm": 0.093, "abbe_number": null, "onset_of_direct_absorption_at_1_per_μm_eV": 2.37, "onset_above_band_gap_eV": 0.97, "onset_of_direct_absorption_at_10_per_μm_eV": 2.63, "direct_absorption_at_589_nm_per_μm": 0, "efficiency_of_an_ideal_solar_cell_0.5_μm_thick_by_direct_absorption_percent": 8.8}, "structure": {"cell": {"a": 6.67, "b": 11.542, "c": 6.667, "beta": 109.57}, "sites": [["Sc", "2a", 0, 0, 0], ["Sc", "2d", 0, 0.5, 0.5], ["Sc", "4g", 0, 0.3339, 0], ["Se", "4i", 0.2565, 0, 0.7515], ["Se", "8j", 0.2486, 0.3362, 0.7553]], "relaxed_in": "r²SCAN", "starting_structure": "a calculated one from the Alexandria database"}, "ground_state": {"method": "r²SCAN", "program": "dft", "energy_above_hull_meV_per_atom": 0, "magnetic_order": "none"}, "notes_on_the_results": {"notes": ["Every transition is moved up by 0.53 eV, which makes the least direct gap 2.16 eV, as in HSE06. The band gap in HSE06 is 1.40 eV, and without phonons nothing is absorbed between the two.", "The transition across r²SCAN's least direct gap, at the zone-boundary point k = (0, 1, 0), is weak: its Kane energy 2|p|²/m is 0.17 eV, as a mean over polarisations. The first transition at that point whose mean Kane energy is 1 eV or more lies 0.70 eV higher.", "Some polarisation reaches 1 per μm at 2.23 eV, and at 2.49 eV all of them do, a spread of 0.26 eV.", "Up to 9 eV, the mean ε₂, smoothed, has a peak of 13 at 3.1 eV.", "The mean index rises by 0.7173 from 656 to 486 nm, for an Abbe number of 3.2, which doesn't count, since the crystal absorbs at or near those wavelengths.", "Sunlight (AM1.5G) offers 32.9 mA/cm² above the band gap of 1.40 eV, of which a film 500 nm thick on a mirror, with no reflection at its front, absorbs 8.9. With only the radiative loss of a perfect absorber with that gap, a film's efficiency would be 8.8%. That counts only direct absorption. With so indirect a gap a real film also absorbs with a phonon's help, as silicon does, and could be far more efficient.", "Spin–orbit coupling, which is left out, narrows the band gap by 0.16 eV, but hardly changes the least direct one.", "The remaining notes are on the crystal's structure and ground state.", "At its size, the gap in r²SCAN is typically 20 to 40% too narrow, by our tests, and can be under half the real one."]}, "run_times": {"this_property": ["HSE06 single point (10 atoms, 4×4×4 k-mesh): 47 s on 16 vCPUs (AMD EPYC).", "r²SCAN single point with independent-particle optics, 2 runs (10 atoms, 135 k-points): 21 s (1 k-point for the optics, 38 empty bands) and 23 min (65 empty bands) on 4 vCPUs.", "Together these used 1.8 vCPU-hours."]}}